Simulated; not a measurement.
{"fragment": "C", "formula": "C", "covered_by": "CO*, 4 in the cell, or 3.4 a nm²", "face": "CoSi(100)", "about": "Part of a network of reactions for the thermal atomic layer deposition of CoSi on itself. The slab was cut from the crystal at rev-vdW-DF2's lattice (a = 4.419 Å), and is 7.5 Å thick, with its lowest 50% of atoms held and Co and Si outermost. In rev-vdW-DF2 it had the lowest surface energy, by only 1 to 3%, of 29 endings of 6 low-index faces that aren't polar, each in its smallest cell, at chemical potentials midway between those of the film's equilibria with its two neighbouring solids. In rev-vdW-DF2's tests of this slab with Cl, CO and an adatom, a finer k-mesh than the energies' moved an energy of adsorption by up to 0.008 eV (0.5%), a wider cell (where the site was the same) by 0.005 eV (0.3%), and more held layers by 0.01 eV (0.7%), where the percentages are of those energies' mean size. The clean slab has no moment in rev-vdW-DF2, but r²SCAN+rVV10 has a magnetic state that is 20 meV an atom lower, which isn't used.", "method": "Plane-wave PAW DFT in our DFT code. rev-vdW-DF2 made the structures and vibrations, from starts that learned potentials proposed, and r²SCAN+rVV10, optB88-vdW and RPBE are single points on those structures. optB88-vdW is close kin to rev-vdW-DF2, so their agreement shows little. RPBE has no dispersion, so it binds large fragments too weakly, to the slab and to each other. A star marks what is adsorbed. Energies are electronic, with no zero-point energy unless they say so. PET-MAD ran with D3 dispersion. The slab is Co48Si48, with its lowest 48 atoms held, in a cell of 1.17 nm² by 22.5 Å, with a dipole correction. Its k-mesh is 2×2 shifted for structures and 3×3 for energies, which are extrapolated from a Gaussian smearing of 0.2 eV. Each energy had a search for lower electronic states. rev-vdW-DF2's also tested for a magnet, and the other methods have spin only where it found one. In a bond or a structure the slab's atoms are marked (s) and the layer's (l), and z is from the slab's highest atom under the layer alone. Atoms count as bonded within 1.22 times the sum of their covalent radii plus 0.1 Å, and hollows of different stacking aren't told apart. Wavenumbers are with the slab held still, so by the reduced mass the stretch of a bond to one of its atoms is too low, by up to about half where that atom is much the lighter. The layer is held still too, so the stretch of a heavy atom's bond to one of its light atoms can be several times too low. The layer's copies are spectators, and whatever the equation names is added to them. Every structure has that same count, which stay whole on the slab but are arranged anew, and its energy is taken against the layer alone, as its own search arranged it, which needn't be the lowest way. What is added can squeeze the spectators into the rest of a small cell, which can cost more than on a wide face at this coverage. Only a metal atom that is added, bare or in a complex, may bond to spectators, and not if one of its ligands is their like. Any other bond to one counts as another species, and so as another step. Whether such a layer would form, or last at a process's temperature, isn't tested here.", "the_layer_alone_in_rev-vdW-DF2": {"copies_by_their_bonds": {"C to 1 Co": 4}}, "known_errors": ["Against 9 binding energies of H, O and small molecules on Ru, Rh and Ir, derived from measurements, the mean absolute error was 0.33 eV (29% of the mean size) in rev-vdW-DF2, 0.49 (43%) in r²SCAN+rVV10, 0.33 (29%) in optB88-vdW and 0.29 (25%) in RPBE. In rev-vdW-DF2, all of them were too strong. RPBE's error is mostly that of NH₃ and two alkanes, which it binds too weakly or not at all. In rev-vdW-DF2, 7 differences between them of over 0.2 eV (0.61 on average) were 25% off, and 100% had the right sign. So rev-vdW-DF2 missed our pass mark (0.2 eV and 25%, with differences under 50% off and 85% right in sign). Trends between faces are barely tested. No measured case had a halogen, a precursor or a large ligand, or was on Mo or a compound.", "That check is of clean faces. Among spectators only two values were checked, water's binding among O on Ru and CO's barrier to burning among O on Rh (with 0.44 of a layer, against the measured 0.5), and the mean absolute error was 0.18 eV (20% of the mean size) in rev-vdW-DF2, 0.33 (37%) in r²SCAN+rVV10, 0.18 (21%) in optB88-vdW and 0.27 (30%) in RPBE. These are too few for a pass.", "A lower arrangement may exist. A fragment that is no step's reactant has seldom had such a start.", "Of 161 random states and tops on covered faces, a search twice as long from another seed found one lower by over 0.1 eV for 29 (18%), by 1.12 eV at most, and only a higher one for 25. It found one for 1 of the 2 that had none.", "In 14 random cases with no spin in the narrower cells, VASP's r²SCAN+rVV10 gave the saddles' heights over their two ends within 0.008 eV of this program's on average (1.0% of their mean size), and 0.04 eV at worst."], "search": "The learned potential PET-MAD relaxed 68 starts, and then 32 changes to the lowest. Another learned potential relaxed the lowest again. DFT relaxed 5 of the proposed structures.", "reaction": "CH4(g) → C* + 2 H2(g)", "its_energy_eV": {"covered": {"rev-vdW-DF2": 2.51, "r²SCAN+rVV10": 2.73, "optB88-vdW": 2.47, "RPBE": 3.07, "range": "0.60 eV, 22% of their mean size (0.26 eV without RPBE)", "signs": "agree"}, "clean": {"rev-vdW-DF2": 2.56, "r²SCAN+rVV10": 2.78, "optB88-vdW": 2.52, "RPBE": 3.09}}, "rise_from_the_clean_face_eV": {"rev-vdW-DF2": -0.04, "r²SCAN+rVV10": -0.05, "optB88-vdW": -0.05, "RPBE": -0.02, "range": "0.03 eV, of values near zero (0.01 eV without RPBE)", "signs": "too near zero to tell"}, "in_rev-vdW-DF2": {"bonded": "C to 3 Co and 2 Si", "bonded_on_the_clean_face": "C to 3 Co and 2 Si", "bonds_to_the_slab_Å": {"C1–Si(s)": [1.81, 1.84], "C1–Co(s)": [1.97, 1.98, 2.06]}, "bader_charge_e": -1.88, "work_function_eV": {"the_layer_alone": 5.53, "with_it": 5.51}, "wavenumbers_cm-1": "338 512 861", "to_the_nearest_spectators_Å": ["C1–C(l) 3.73", "C1–C(l) 4.60", "C1–C(l) 6.43"], "structure_Å": "C1 0.00 0.00 -0.23; Co(s) 0.39 0.47 -2.21; Co(s) -0.62 -1.73 -0.98; Si(s) -1.70 0.47 -0.75; Si(s) 1.64 0.02 0.54; Co(s) 0.05 1.97 -0.18; C(l) -2.96 -1.12 1.75; C(l) 0.22 -4.14 1.75; C(l) 3.32 5.14 1.75"}, "notes_on_the_results": {"doubts": ["C*, with the layer, moves an atom of the slab by about 0.93 Å, so it doesn't simply lie on the face as that was cut.", "C* on the clean face moves an atom of the slab by 0.83 Å, so it doesn't simply lie on the face as that was cut."]}, "run_times": ["a search for a fragment's layers with the learned potential PET-MAD (132 atoms): 5,881 s on 16 vCPUs (AMD EPYC).", "anneals by molecular dynamics, and relaxations with a learned potential, and not DFT (104 atoms): 109 s on one shared H100.", "relaxations with a learned potential, and not DFT, 2 runs (104 to 105 atoms): 1 to 2 s each on one shared H100.", "rev-vdW-DF2 relaxation of a slab in our DFT code, 10 runs (104 to 105 atoms): 78 to 550 s each on 16 vCPUs (AMD EPYC, Intel Xeon).", "rev-vdW-DF2 single point on a slab in our DFT code, with a search for lower electronic states, 4 runs (104 to 105 atoms): 27 to 1,354 s each on 16 vCPUs (AMD EPYC, Intel Xeon).", "a search for a fragment's poses with the learned potential PET-MAD (97 atoms): 126 s on 16 vCPUs (AMD EPYC).", "a search for a fragment's poses among spectators with the learned potential PET-MAD (105 atoms): 373 s on 16 vCPUs (AMD EPYC).", "r²SCAN+rVV10 single point on a slab in our DFT code, with a search for lower electronic states, 2 runs (104 to 105 atoms): 168 to 315 s each on 16 vCPUs (AMD EPYC, Intel Xeon).", "optB88-vdW single point on a slab in our DFT code, with a search for lower electronic states, 2 runs (104 to 105 atoms): 94 to 199 s each on 16 vCPUs (Intel Xeon).", "RPBE single point on a slab in our DFT code, with a search for lower electronic states, 2 runs (104 to 105 atoms): 46 to 58 s each on 16 vCPUs (AMD EPYC, Intel Xeon).", "rev-vdW-DF2 force constants of an adsorbate by finite differences in our DFT code (105 atoms): 104 s on 16 vCPUs (AMD EPYC)."]}